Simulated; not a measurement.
{"formula": "RuTaO4", "space_group": "I4_1md", "property": "a calculation that gave no result", "of": {"calculation": "magnetocrystalline anisotropy", "settings": {"functional": "r2SCAN", "self-consistent": false}}, "method": {"name": "magnetocrystalline anisotropy, for the crystal as relaxed in r²SCAN", "program": "dft"}, "notes": ["The remaining notes are on the crystal's structure and ground state.", "Without a U, r²SCAN can turn an insulating oxide or halide with moments into a metal.", "The magnetic orders were compared without spin–orbit coupling, which is strong on Ru, and can change which is lowest.", "r²SCAN can give a metal moments that are too large, or that the real one lacks, and can choose the wrong order."], "caution": "The crystal's structure or ground state is in some doubt; see the notes after the results.", "structure": {"cell": {"a": 6.762, "c": 5.887}, "sites": [["Ru", "4a", 0, 0, 0], ["Ta", "4a", 0, 0, 0.4779], ["O", "8b", 0, 0.2011, 0.7364], ["O", "8b", 0, 0.2097, 0.2547]], "relaxed_in": "r²SCAN", "starting_structure": "a calculated one from the Alexandria database"}, "ground_state": {"method": "r²SCAN", "program": "dft", "energy_above_hull_meV_per_atom": 33, "magnetic_order": "ferromagnetic", "kind_of_order_is_decided_in_this_method": false}, "notes_on_the_results": {"notes": ["The anisotropy is not settled, since the spins' response to spin–orbit coupling could not be solved.", "The remaining notes are on the crystal's structure and ground state.", "The magnetic order is undecided, since the lowest states are too close to rank with confidence.", "The gap depends on the order: in r²SCAN and on the same k-points, another state, with opposed spins and no net moment, has a gap of 0.33 eV."]}, "run_times": {"this_calculation": ["r²SCAN single point with force-theorem magnetic anisotropy, stopped by an error (12 atoms, 7×7×7 k-mesh, spin-polarised): 40 s on 16 vCPUs (AMD EPYC)."]}}